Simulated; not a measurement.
{"formula": "Rb6OBr4", "space_group": "R-3c", "property": "orbital make-up of the electronic states", "method": {"name": "r²SCAN+rVV10, with Löwdin's projections of the states", "program": "our DFT code", "known_error": "In our tests on 61 crystals, our DFT code and VASP agreed within 0.05 eV on a centre and 1 point on a share nine times in ten, but another choice of orbitals often changes a share by 10 to 60% of itself, and typically moves a centre by 0.1 eV, or by 0.3 for an early metal's d and 0.7 for a metal's p."}, "notes": ["Our DFT code projects the states on free atoms' orbitals, made orthogonal by Löwdin's method, and our own script averages over energy, so counts and shares are approximate.", "A shell's centre is the mean energy of the middle 80% of its filled states, over all its element's atoms, and its marks are the means around their 10% and 90% points. Its count includes its share of the bonds, so a formally empty shell has one too.", "What a shell has below the lowest energy that is counted, as in the 2s bands of N, O and F, is left out, so its count can be short.", "Energies are from the valence-band top, and states are counted down to −12 eV, or −17 for Rb 4p. A shell may have gaps between its marks, so its centre is a mean and needn't be a level. Weight in a distant band can pull a mark far out, and the centre too.", "The shares of the highest filled and the lowest empty state are means over any states that are degenerate with them. Those within 0.3 eV can differ, since a flatter band nearby can outweigh that state.", "These states are calculated without spin–orbit coupling, which would split Br 4p and Rb 4p.", "The remaining notes are on the crystal's structure and ground state.", "The gap in r²SCAN+rVV10 is typically 20 to 30% too narrow, by our tests."], "caution": "Some of these results are doubtful; see the notes after them.", "values": {"filled_shells": {"Rb 4p": {"electrons_per_atom": 6.0, "centre_eV": -11.26, "lower_mark_eV": -11.5, "upper_mark_eV": -11.0}, "O 2p": {"electrons_per_atom": 5.5, "centre_eV": -0.06, "lower_mark_eV": -0.1, "upper_mark_eV": 0.0}, "Br 4p": {"electrons_per_atom": 5.8, "centre_eV": -3.29, "lower_mark_eV": -3.6, "upper_mark_eV": -3.0}}, "shares_within_0.3_eV_of_the_valence_band_top_percent": {"O 2p": 89, "Br 4p": 1, "the rest": 10}, "shares_within_0.3_eV_of_the_conduction_band_bottom_percent": {"Br 4p": 2, "O 2p": 1, "the rest": 98}, "shares_of_the_highest_filled_state_percent": {"O 2p": 90, "Br 4p": 1, "the rest": 9}, "shares_of_the_lowest_empty_state_percent": {"the rest": 100}}, "structure": {"cell": {"a": 12.864, "c": 16.465}, "sites": [["Rb", "36f", 0.0253, 0.1823, 0.4041], ["O", "6b", 0, 0, 0], ["Br", "6a", 0, 0, 0.25], ["Br", "18e", 0.3711, 0, 0.25]], "relaxed_in": "r²SCAN+rVV10", "starting_structure": "a measured one from the Crystallography Open Database"}, "ground_state": {"method": "r²SCAN+rVV10", "program": "our DFT code", "energy_above_hull_meV_per_atom": 0, "magnetic_order": "none"}, "notes_on_the_results": {"notes": ["The highest energy at which Rb 4p holds most of the states is −10.89 eV, and the next band begins 7.15 eV above that.", "The rest of the states lies in shells that aren't named, such as most elements' outer s, or in no orbital, as between the atoms. At the conduction-band bottom it is so large that the named shells are a poor description. Most metals' empty p shells aren't projected on, so their neighbours' counts and shares take in part of that weight."]}, "run_times": {"this_property": ["Our DFT code, r²SCAN+rVV10 single point with density of states (22 atoms, 3×3×3 k-mesh, 6×6×6 k-mesh for the density of states): 34 s on 16 vCPUs (AMD EPYC)."]}}